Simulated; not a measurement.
{"property": "binding energies and charge levels of a defect pair", "host": "diamond", "formula": "C", "space_group": "Fd-3m", "defect": "S on a site of C next to S on a site of C", "symbol": "S_C–S_C", "method": "The defects' values and the gaps are calculated by DFT, and not measured. The main ones are the hybrid HSE06's, with r²SCAN's beside them where those were obtained. The program is the DFT code, a plane-wave PAW code, at 420 eV, with one mean-value k-point in each supercell. In every functional the cell is held at r²SCAN's lattice, and the host's sites and the distances between them are r²SCAN's. At each charge r²SCAN relaxed many starts in the small cell (sites, bonds made or broken, spins and random moves), and the best of those in the main cell. HSE06 then relaxed the best few at the charges that might be stable, with further starts where a carrier might settle on one atom. In the main cell the lowest states' energies add r²SCAN's change from that k-point to a 2×2×2 mesh. Charged cells have Kumagai and Oba's correction (Phys. Rev. B 89, 195205), by our own code, with the static permittivity. Band edges are the perfect crystal's in the same functional, a hybrid's from a coarse mesh plus r²SCAN's change to a fine one, and they aren't shifted to the measured gap. As a check of the size, r²SCAN's lowest structures were relaxed again in the large cell. There is no spin–orbit coupling, dispersion term or vibrational energy. Each run's spin is collinear and fixed. Open shells with no net spin were tried only on dangling bonds in a covalent crystal, or where some moments had turned over by themselves. Holes on separate anions were mostly tried only with parallel spins, so their net spin is undecided.", "known_error": "Against 60 measured levels of pairs, most of them in Si and none a deep one in an oxide, this method's HSE06 missed by 0.09 eV on average and by at most 0.42, so close levels or spins may be in the wrong order, and 14 of the 60 came out metastable or at or beyond a band's edge. Against 18 measured binding energies HSE06 missed by 0.21 eV on average and by at most 0.74, nearly always binding too strongly. Other functionals' values weren't checked against measurements. Levels in wide-gap oxides and nitrides are probably less sure, since they move with the share of exact exchange. The large cell moved about 95% of r²SCAN's levels and bindings by 0.09 eV or less, though it tends to move a layered host's further. Searching 61 defects again, with three times the random moves, found a lower state in HSE06 for 5 of them, by 0.2 to 0.5 eV, and at 7 of 183 stable charges.", "definitions": "The two parts are nearest neighbours of their kinds of site, and an interstitial lies beside its partner or on an atom beside it. A binding energy is the separate parts' energy less the pair's, so it's positive where they attract. At a fixed charge the parts share it in the cheapest way that their counted states allow, which may leave a hole (h⁺) or an electron (e⁻) to the crystal. At a given Fermi level each has its own stable charge, and electrons come and go at that level. A neutral defect is the lowest of its neutral state and its charged ones with their carriers given to the crystal, at the band's edge or self-trapped. Each charge has the lowest sites, shape and spin that were found for it, so a level may join states on unlike sites. Levels are thermodynamic. Stable charges, structures and unlabelled values are HSE06's. A level at or just beyond an edge is of a localised state, and may lie inside the real gap, above all where HSE06's is too narrow. Another functional's values are for the same charges, from its own valence band, and may lie outside its own gap. They're left out where no such state was obtained in it, or its lowest isn't counted. A state isn't counted if a carrier has over 30% of its weight spread on the far half of the atoms, so shallow, hydrogen-like levels are missing, and such a donor or acceptor shows as charged across the gap. Nor is one in which the host breaks down at an extreme charge, by joining its anions with more holes than the parts bring or by further atoms leaving their sites, though most that have a milder charge's shape do count, as do most pairs with v_O at +2. Such states weren't searched in full. A state's energy is its cell's less the perfect cell's, with its electrons exchanged at the valence band's top and no reservoir for its atoms. Its nearest atoms are in Å from its middle. An atom's moment is the spin in its share of the cell, which can be a neighbour's dangling bond's. A small v is a vacancy.", "notes_with_values_in_HSE06_unless_they_name_another_method": ["Some of these results are doubtful; see the notes after them."], "band_gap_eV": {"HSE06": 5.3, "r2SCAN": 4.36}, "binding_energies": {"at_fixed_charge": [{"reaction": "S_C(+1) + S_C(+2) → S_C–S_C(+3)", "binding_eV": {"HSE06": -2.06, "r2SCAN": -2.06, "r2SCAN_in_the_large_cell": -2.04}}, {"reaction": "S_C(+1) + S_C(+1) → S_C–S_C(+2)", "binding_eV": {"HSE06": 0.21, "r2SCAN": -0.02, "r2SCAN_in_the_large_cell": 0.03}}, {"reaction": "S_C(0) + S_C(+1) → S_C–S_C(+1)", "binding_eV": {"HSE06": 1.09, "r2SCAN": 1.12, "r2SCAN_in_the_large_cell": 1.09}}, {"reaction": "S_C(0) + S_C(0) → S_C–S_C(0)", "binding_eV": {"HSE06": 1.64, "r2SCAN": 1.81, "r2SCAN_in_the_large_cell": 1.75}}, {"reaction": "S_C(-1) + S_C(0) → S_C–S_C(-1)", "binding_eV": {"HSE06": 2.88, "r2SCAN": 2.74, "r2SCAN_in_the_large_cell": 2.64}}, {"reaction": "S_C(-1) + S_C(-1) → S_C–S_C(-2)", "binding_eV": {"HSE06": 3.12, "r2SCAN": 2.77, "r2SCAN_in_the_large_cell": 2.61}}], "by_fermi_level_in_HSE06": [{"fermi_level": "the valence band's top", "reaction": "S_C(+2) + S_C(+2) + e⁻ → S_C–S_C(+3)", "binding_eV": {"HSE06": -4.53}}, {"fermi_level": "mid-gap", "reaction": "S_C(+1) + S_C(+1) → S_C–S_C(+2)", "binding_eV": {"HSE06": 0.21}}, {"fermi_level": "the conduction band's bottom", "reaction": "S_C(-1) + S_C(-1) → S_C–S_C(-2)", "binding_eV": {"HSE06": 3.12}}], "between_neutral_defects_in_HSE06": {"binding_eV": {"HSE06": 1.64}, "with_their_carriers_in_the_crystal": []}}, "stable_charges_in_HSE06": [3, 2, 1, 0, -1, -2], "charge_transition_levels": [{"transition": "(+3/+2)", "above_valence_band_eV": {"HSE06": 0.19, "r2SCAN": -0.16, "r2SCAN_in_the_large_cell": -0.2}, "below_conduction_band_in_HSE06_eV": 5.11}, {"transition": "(+2/+1)", "above_valence_band_eV": {"HSE06": 2.88, "r2SCAN": 2.15, "r2SCAN_in_the_large_cell": 2.15}, "below_conduction_band_in_HSE06_eV": 2.42}, {"transition": "(+1/0)", "above_valence_band_eV": {"HSE06": 3.22, "r2SCAN": 2.58, "r2SCAN_in_the_large_cell": 2.55}, "below_conduction_band_in_HSE06_eV": 2.08}, {"transition": "(0/-1)", "above_valence_band_eV": {"HSE06": 3.97, "r2SCAN": 3.5, "r2SCAN_in_the_large_cell": 3.49}, "below_conduction_band_in_HSE06_eV": 1.33}, {"transition": "(-1/-2)", "above_valence_band_eV": {"HSE06": 4.97, "r2SCAN": 4.41, "r2SCAN_in_the_large_cell": 4.41}, "below_conduction_band_in_HSE06_eV": 0.34}], "parts_alone": {"S_C": {"stable_charges_in_HSE06": [2, 1, 0, -1], "charge_transition_levels": [{"transition": "(+2/+1)", "above_valence_band_eV": {"HSE06": 2.47, "r2SCAN": 1.88, "r2SCAN_in_the_large_cell": 1.86}, "below_conduction_band_in_HSE06_eV": 2.84}, {"transition": "(+1/0)", "above_valence_band_eV": {"HSE06": 3.76, "r2SCAN": 3.28, "r2SCAN_in_the_large_cell": 3.21}, "below_conduction_band_in_HSE06_eV": 1.54}, {"transition": "(0/-1)", "above_valence_band_eV": {"HSE06": 5.21, "r2SCAN": 4.43, "r2SCAN_in_the_large_cell": 4.38}, "below_conduction_band_in_HSE06_eV": 0.09}]}}, "states": [{"method": "HSE06, with r²SCAN's change to the finer mesh in its energy", "charge": 4, "stable_for_fermi_levels_eV": null, "net_spin_μB": 0, "structure": "One S lies on a 4-fold site of C, with 3 C at 1.68 Å and 1 S at 1.94 Å. One S lies on a 4-fold site of C, with 3 C at 1.68 Å and 1 S at 1.94 Å. Those two atoms are 1.94 Å apart.", "energy_eV": {"HSE06": -1287.921}, "of_which_Kumagai_Oba_correction_eV": 5.698}, {"method": "HSE06, with r²SCAN's change to the finer mesh in its energy", "charge": 3, "stable_for_fermi_levels_eV": [0.0, 0.19], "net_spin_μB": 1, "structure": "One S lies 0.33 Å from a 4-fold site of C, with 3 C at 1.67 Å and 1 S at 2.09 Å. One S lies on a 4-fold site of C, with 3 C at 1.67 to 1.68 Å and 1 S at 2.09 Å. Those two atoms are 2.09 Å apart. Its largest moments, in μB, are 0.41 on S and 0.28 on S.", "energy_eV": {"HSE06": -1289.118}, "of_which_Kumagai_Oba_correction_eV": 3.361, "nearest_atoms": ["S 0.60 0.60 0.60", "S -0.60 -0.60 -0.60", "C 1.43 -0.59 1.42", "C 1.43 1.42 -0.59", "C -0.59 1.43 1.43", "C -1.49 -1.49 0.51", "C -1.49 0.51 -1.49", "C 0.51 -1.49 -1.49"]}, {"method": "HSE06, with r²SCAN's change to the finer mesh in its energy", "charge": 2, "stable_for_fermi_levels_eV": [0.19, 2.88], "net_spin_μB": 0, "structure": "One S lies 0.56 Å from a 4-fold site of C, with 3 C at 1.66 Å and 1 S at 2.24 Å. One S lies on a 4-fold site of C, with 3 C at 1.68 Å and 1 S at 2.24 Å. Those two atoms are 2.23 Å apart.", "energy_eV": {"HSE06": -1288.927}, "of_which_Kumagai_Oba_correction_eV": 1.622, "nearest_atoms": ["S 0.65 0.64 0.64", "S -0.65 -0.64 -0.64", "C 1.34 1.34 -0.70", "C 1.34 -0.70 1.34", "C -0.70 1.34 1.34", "C -1.58 -1.58 0.40", "C -1.58 0.40 -1.58", "C 0.40 -1.57 -1.57"]}, {"method": "HSE06, with r²SCAN's change to the finer mesh in its energy", "charge": 1, "stable_for_fermi_levels_eV": [2.88, 3.22], "net_spin_μB": 1, "structure": "One S lies on a 4-fold site of C, with 3 C at 1.67 to 1.73 Å and 1 S at 1.70 Å. One S lies on a 4-fold site of C, with 3 C at 1.67 to 1.73 Å and 1 S at 1.70 Å. Those two atoms are 1.70 Å apart. Its largest moments, in μB, are 0.21 on S and 0.21 on S.", "energy_eV": {"HSE06": -1286.042}, "of_which_Kumagai_Oba_correction_eV": 0.495, "nearest_atoms": ["S 0.39 -0.53 -0.53", "S -0.39 0.53 0.53", "C -0.49 -1.54 -1.54", "C 0.49 1.54 1.54", "C 1.43 0.49 -1.46", "C -1.43 1.46 -0.49", "C -1.43 -0.49 1.46", "C 1.43 -1.46 0.49"], "next_state_found": {"method": "HSE06, with r²SCAN's change to the finer mesh in its energy", "higher_by_eV": {"HSE06": 0.05}, "net_spin_μB": 1, "structure": "One S lies on a 4-fold site of C, with 3 C at 1.69 Å and 1 S at 2.25 Å. One S lies 0.44 Å from a 4-fold site of C, with 3 C at 1.69 Å and 1 S at 2.25 Å. Those two atoms are 2.25 Å apart. Its largest moments, in μB, are 0.18 on S."}}, {"method": "HSE06, with r²SCAN's change to the finer mesh in its energy", "charge": 0, "stable_for_fermi_levels_eV": [3.22, 3.97], "net_spin_μB": 0, "structure": "One S lies on a 4-fold site of C, with 1 S at 1.63 Å and 3 C at 1.72 Å. One S lies on a 4-fold site of C, with 1 S at 1.63 Å and 3 C at 1.72 Å. Those two atoms are 1.63 Å apart.", "energy_eV": {"HSE06": -1282.823}, "of_which_Kumagai_Oba_correction_eV": 0, "nearest_atoms": ["S 0.47 -0.47 0.48", "S -0.47 0.47 -0.48", "C 0.47 1.49 -1.49", "C -0.47 -1.49 1.49", "C 1.49 0.47 1.49", "C -1.49 -0.47 -1.49", "C 1.48 -1.48 -0.47", "C -1.48 1.48 0.47"], "next_state_found": {"method": "HSE06, with r²SCAN's change to the finer mesh in its energy", "higher_by_eV": {"HSE06": 0.06}, "net_spin_μB": 0, "structure": "One S lies on a 4-fold site of C, with 5 C at 1.78 to 1.90 Å and 1 S at 2.37 Å. One S lies between the sites, with 6 C at 1.65 to 2.09 Å and 1 S at 2.37 Å. A 4-fold site of C is empty, 1.29 Å from the S and 1.14 Å from the S. Those two atoms are 2.37 Å apart. Of the host's other atoms, these have drawn apart: C–C from 1.54 to 2.39 Å and C–C from 1.54 to 2.39 Å."}}, {"method": "HSE06, with r²SCAN's change to the finer mesh in its energy", "charge": -1, "stable_for_fermi_levels_eV": [3.97, 4.97], "net_spin_μB": 1, "structure": "One S lies on a 4-fold site of C, with 5 C at 1.79 to 1.92 Å and 1 S at 2.35 Å. One S lies between the sites, with 6 C at 1.66 to 2.10 Å and 1 S at 2.35 Å. A 4-fold site of C is empty, 1.27 Å from the S and 1.15 Å from the S. Those two atoms are 2.35 Å apart. Of the host's other atoms, these have drawn apart: C–C from 1.54 to 2.38 Å and C–C from 1.54 to 2.38 Å. Its largest moments, in μB, are 0.30 on S, 0.11 on C, 0.10 on C and 0.10 on C.", "energy_eV": {"HSE06": -1278.852}, "of_which_Kumagai_Oba_correction_eV": 0.13, "nearest_atoms": ["S 0.62 -0.82 0.62", "S -0.49 0.92 -0.50", "C -0.68 0.51 1.10", "C 1.10 0.51 -0.68", "C -1.08 -1.01 -1.08", "C -0.36 1.83 -2.02", "C -2.02 1.83 -0.36", "C -0.16 -1.97 1.75", "C 1.75 -1.97 -0.16", "C 1.76 -0.03 1.76", "C -1.17 2.77 -1.17"], "next_state_found": {"method": "HSE06", "higher_by_eV": {"HSE06": 1.55}, "net_spin_μB": 1, "structure": "One S lies on a 4-fold site of C, with 1 S at 1.64 Å and 3 C at 1.72 to 1.74 Å. One S lies on a 4-fold site of C, with 1 S at 1.64 Å and 3 C at 1.72 to 1.74 Å. Those two atoms are 1.64 Å apart. No atom near it has a moment of 0.1 μB."}}, {"method": "HSE06, with r²SCAN's change to the finer mesh in its energy", "charge": -2, "stable_for_fermi_levels_eV": [4.97, 5.3], "net_spin_μB": 0, "structure": "One S lies on a 4-fold site of C, with 5 C at 1.79 to 1.93 Å and 1 S at 2.34 Å. One S lies between the sites, with 7 C at 1.67 to 2.11 Å and 1 S at 2.34 Å. A 4-fold site of C is empty, 1.28 Å from the S and 1.15 Å from the S. Those two atoms are 2.34 Å apart. Of the host's other atoms, these have drawn apart: C–C from 1.54 to 2.39 Å, C–C from 1.54 to 2.39 Å and C–C from 1.54 to 2.22 Å.", "energy_eV": {"HSE06": -1273.884}, "of_which_Kumagai_Oba_correction_eV": 0.809, "nearest_atoms": ["S 0.60 -0.84 0.60", "S -0.47 0.94 -0.47", "C 1.11 0.45 -0.75", "C -0.75 0.45 1.11", "C -1.09 -0.97 -1.09", "C 1.74 -1.98 -0.17", "C -0.17 -1.98 1.74", "C -0.36 1.83 -2.03", "C 1.74 -0.03 1.74", "C -2.03 1.83 -0.36", "C 0.43 2.24 0.43", "C -1.21 2.77 -1.21"], "next_state_found": {"method": "HSE06, with r²SCAN's change to the finer mesh in its energy", "higher_by_eV": {"HSE06": 0.24}, "net_spin_μB": 0, "structure": "One S lies 0.30 Å from a 4-fold site of C, with 5 C at 1.80 to 1.93 Å and 1 S at 2.34 Å. One S lies between the sites, with 5 C at 1.66 to 2.05 Å and 1 S at 2.34 Å. A 4-fold site of C is empty, 1.25 Å from the S and 1.19 Å from the S. Those two atoms are 2.34 Å apart. Of the host's other atoms, these have drawn apart: C–C from 1.54 to 2.38 Å and C–C from 1.54 to 2.38 Å."}}, {"method": "HSE06, with r²SCAN's change to the finer mesh in its energy", "charge": -3, "stable_for_fermi_levels_eV": null, "net_spin_μB": 1, "structure": "One S lies on a 4-fold site of C, with 5 C at 1.80 to 1.93 Å and 1 S at 2.34 Å. One S lies between the sites, with 7 C at 1.68 to 2.17 Å and 1 S at 2.34 Å. A 4-fold site of C is empty, 1.26 Å from the S and 1.16 Å from the S. Those two atoms are 2.34 Å apart. Of the host's other atoms, these have drawn apart: C–C from 1.54 to 2.40 Å, C–C from 1.54 to 2.40 Å and C–C from 1.54 to 2.24 Å. Its largest moments, in μB, are 0.16 on C and 0.10 on S.", "energy_eV": {"HSE06": -1267.607}, "of_which_Kumagai_Oba_correction_eV": 2.018}], "search": {"charges_tried": [-4, -3, -2, -1, 0, 1, 2, 3, 4, 5, 6], "r2SCAN_relaxations_in_the_small_cell": 481, "r2SCAN_relaxations_in_the_main_cell": 40, "HSE06_relaxations": 18}, "host_crystal": {"lattice": "relaxed in r²SCAN", "primitive_cell_Å": ["0.0000 1.7800 -1.7800", "-1.7800 -1.7800 0.0000", "0.0000 1.7800 1.7800"], "atoms_Å": ["C -1.3350 0.4450 -1.3350", "C -0.4450 1.3350 1.3350"], "static_permittivity_in_r2SCAN_xx_yy_zz": [5.8, 5.8, 5.8], "supercells": {"small": {"atoms": 96, "nearest_image_Å": 8.7}, "main": {"atoms": 216, "nearest_image_Å": 10.7, "matrix": [[-3, 0, 3], [-3, 0, -3], [-3, -6, -3]], "k_point": [0.23, -0.23, -0.25]}, "large": {"atoms": 512, "nearest_image_Å": 14.2}}}, "notes_on_the_results": {"notes_with_values_in_HSE06_unless_they_name_another_method": ["S_C–S_C(+3) has a charge correction of 3.4 eV, so its energy is less sure."]}, "run_times": ["search of many r²SCAN relaxations, four at a time, in the small cell, 13 runs (96 atoms): 168 to 1,297 s each on 16 vCPUs (AMD EPYC, Intel Xeon).", "r²SCAN relaxation, in the main cell, 44 runs: 27 to 177 s each on 8 vCPUs (AMD EPYC, Intel Xeon).", "HSE06 band edges, in the primitive cell (2 atoms): 8 s on 32 vCPUs (AMD EPYC).", "r²SCAN band edges, in the primitive cell, 2 runs (2 atoms): 6 to 27 s each on 32 vCPUs (AMD EPYC).", "HSE06 relaxation, in the main cell, 19 runs: 4 to 13 s each on one H100.", "r²SCAN single point, in the main cell on 2×2×2 k-points, 27 runs: 36 to 99 s each on 16 vCPUs (AMD EPYC).", "r²SCAN single point, in the main cell, 11 runs: 24 to 57 s each on 8 vCPUs (AMD EPYC, Intel Xeon).", "r²SCAN relaxation, in the large cell: 44 s on 32 vCPUs (AMD EPYC).", "r²SCAN relaxation, in the large cell, 7 runs: 5 to 9 s each on one H100."]}